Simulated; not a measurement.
{"formula": "SrLa2Co", "space_group": "P-3m1", "property": "a calculation that gave no result", "of": {"calculation": "magnetocrystalline anisotropy", "settings": {"functional": "r2SCAN", "self-consistent": false}}, "method": {"name": "magnetocrystalline anisotropy, for the crystal as relaxed in r²SCAN", "program": "dft"}, "notes": ["The remaining notes are on the crystal's structure and ground state.", "r²SCAN puts the magnetic metals Cr, Fe and Co too low in energy beside many of their compounds, so one that has been made can seem unstable, most of all where that element is among its competing phases."], "caution": "The crystal's structure or ground state is in some doubt; see the notes after the results.", "structure": {"cell": {"a": 4.128, "c": 9.919}, "sites": [["Sr", "1a", 0, 0, 0], ["La", "2d", "1/3", "2/3", 0.3559], ["Co", "1b", 0, 0, 0.5]], "relaxed_in": "r²SCAN", "starting_structure": "a calculated one from the Alexandria database"}, "ground_state": {"method": "r²SCAN", "program": "dft", "energy_above_hull_meV_per_atom": 85, "magnetic_order": "ferromagnetic", "kind_of_order_is_decided_in_this_method": false}, "notes_on_the_results": {"notes": ["The anisotropy is not settled, since the spins' response to spin–orbit coupling could not be solved.", "The remaining notes are on the crystal's structure and ground state.", "The magnetic order is undecided, since a rougher run with opposed spins, which are slight within the atomic spheres, ended near or below parallel spins and wasn't followed up. DFT often gives a metal weak moments that the real one lacks, so this one's may not be real."]}, "run_times": {"this_calculation": ["r²SCAN single point with force-theorem magnetic anisotropy, stopped by an error, 2 runs (4 atoms, 243 k-points, spin-polarised): 19 to 43 s each on 16 vCPUs (AMD EPYC)."]}}